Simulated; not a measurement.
{"formula": "BaIr4Ga6", "space_group": "P-6m2", "property": "electric field gradients and quadrupole couplings", "method": {"name": "r²SCAN", "program": "dft", "known_error": "These runs use's own PAW data, which differ from the ground state's."}, "notes": ["The gradients are for atoms at rest. Vzz is the tensor's principal value of largest size. A coupling is the size of eQVzz/h, for the isotope's tabulated quadrupole moment Q (Stone, IAEA, INDC(NDS)-0833, 2021). A site's number counts its element's sites in the structure's order.", "Spin–orbit coupling is left out, which can move the gradients at and beside Ir. In our tests it moved some heavy elements' by next to nothing, and Bi's in Bi₂Se₃ by over half."], "caution": "Some of these results are doubtful; see the notes after them.", "values": {"sites": {"Ba": {"Vzz_1e21_V_per_m2": -8.25, "asymmetry": 0.0, "isotope": "137Ba", "quadrupole_coupling_size_MHz": 47.1, "highest_NQR_line_MHz": 23.5}, "Ir1": {"Vzz_1e21_V_per_m2": 3.02, "asymmetry": 0.0, "Vzz_axis": "along c", "isotope": "191Ir", "quadrupole_coupling_size_MHz": 59.6, "highest_NQR_line_MHz": 29.8}, "Ir2": {"Vzz_1e21_V_per_m2": 15.5, "asymmetry": 0.27, "Vzz_axis": "along c", "isotope": "191Ir", "quadrupole_coupling_size_MHz": 306, "highest_NQR_line_MHz": 155}, "Ga1": {"Vzz_1e21_V_per_m2": -3.33, "asymmetry": 0.31, "isotope": "69Ga", "quadrupole_coupling_size_MHz": 13.8, "highest_NQR_line_MHz": 6.99}, "Ga2": {"Vzz_1e21_V_per_m2": 3.75, "asymmetry": 0.6, "isotope": "69Ga", "quadrupole_coupling_size_MHz": 15.5, "highest_NQR_line_MHz": 8.2}}}, "structure": {"cell": {"a": 7.415, "c": 3.987}, "sites": [["Ba", "1a", 0, 0, 0], ["Ir", "1c", "1/3", "2/3", 0], ["Ir", "3k", 0.7922, 0.2078, 0.5], ["Ga", "3j", 0.5319, 0.4681, 0], ["Ga", "3k", 0.1979, 0.8021, 0.5]], "relaxed_in": "r²SCAN", "starting_structure": "a calculated one from the Alexandria database"}, "ground_state": {"method": "r²SCAN", "program": "dft", "energy_above_hull_meV_per_atom": 110, "magnetic_order": "none"}, "notes_on_the_results": {"notes": ["At Ir1, a coarser mesh of k-points changes the gradient by 14%.", "By Löwdin's projections in the DFT code, Ir1's d orbitals hold 8.17 electrons, and dxy + dx²−y² − (dxz + dyz)/2 − dz² is +0.07, with z along the axis of Vzz; Ir2's d orbitals hold 8.14 electrons, and dxy + dx²−y² − (dxz + dyz)/2 − dz² is −0.02, with z along the axis of Vzz. These counts move charge from anions to cations, so they compare only between sites with like neighbours, and to about 0.03 electron. A positive imbalance makes Vzz more positive, but uneven p orbitals, which aren't counted, often outweigh it.", "The gradient at Ir1 and Ir2 is less sure than the known error says.", "At Ba, Ga1 and Ga2, a coarser mesh of k-points may change the gradient by up to a quarter, or by 0.04 × 10²¹ V/m² where it is small."]}, "run_times": {"this_property": ["r²SCAN single point with electric field gradients (11 atoms, 1,296 k-points): 1.9 min on 4 vCPUs (Intel Xeon).", "r²SCAN single point with electric field gradients on a coarser k-mesh as a check (11 atoms, 637 k-points): 40 s on 4 vCPUs (Intel Xeon).", "r²SCAN single point (11 atoms, 637 k-points): 83 s on 4 vCPUs (Intel Xeon).", "Together these used 16 vCPU-minutes."]}}